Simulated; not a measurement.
{"formula": "YSnTe3", "space_group": "C2/m", "property": "Mössbauer parameters", "of": {"nucleus": "119Sn"}, "method": {"name": "r²SCAN+rVV10", "program": "dft", "known_error": "In our tests its isomer shifts missed 27 measured ones by 0.12 mm/s on average, and its splittings were typically a quarter off, and too large for tin(II)."}, "notes": ["The parameters are for atoms at rest. Velocities are for the γ ray of 23.87 keV. The splitting has the sign of eQVzz, for the excited level's tabulated quadrupole moment Q of −132 mb (Stone, IAEA, INDC(NDS)-0833, 2021).", "The isomer shift is against CaSnO₃ or SnO₂, from the density at the nucleus by a straight line that is fitted to the measured shifts of 27 sites. How well it ranks similar crystals hasn't been tested.", "Spin–orbit coupling is left out, which can move the gradients at and beside Sn and Te. In our tests it moved some heavy elements' by next to nothing, and Bi's in Bi₂Se₃ by over half."], "caution": "The crystal's structure or ground state is in some doubt; see the notes after the results.", "structure": {"cell": {"a": 18.605, "b": 4.51, "c": 8.158, "beta": 104.19}, "sites": [["Y", "4i", 0.2191, 0, 0.2472], ["Sn", "4i", 0.4528, 0, 0.3042], ["Te", "4i", 0.0354, 0, 0.1743], ["Te", "4i", 0.1692, 0, 0.5793], ["Te", "4i", 0.3333, 0, 0.009]], "relaxed_in": "r²SCAN+rVV10", "starting_structure": "a calculated one from the Alexandria database"}, "values": {"sites": {"Sn": {"isomer_shift_mm_per_s": 3.34, "quadrupole_splitting_mm_per_s": 1.15, "Vzz_1e21_V_per_m2": -13.9, "asymmetry": 0.02, "Vzz_axis": "at 21° to its shortest bond (to Te)"}}}, "ground_state": {"method": "r²SCAN+rVV10", "program": "dft", "energy_above_hull_meV_per_atom": 71, "magnetic_order": "none"}, "notes_on_the_results": {"notes": ["By Löwdin's projections, Sn's valence shell holds 1.81 s and 2.02 p electrons, of which the p orbital along the axis of Vzz holds 0.76 electrons, and the two across it 0.63 each on average. These counts move charge from anions to cations, so they compare only between sites with like neighbours, and to about 0.03 electron. In our tests an imbalance of under 0.2 electron followed the gradient poorly. In a few test crystals an s electron was worth about +3.6 mm/s of shift, and a p electron −0.4.", "The remaining notes are on the crystal's structure and ground state.", "The ground state's bands, in r²SCAN+rVV10, touch or overlap only slightly, and that functional can close a real gap."]}, "run_times": {"this_property": ["r²SCAN+rVV10 single point with electric field gradients, 2 runs (10 atoms): 24 s (600 k-points) and 43 s (1,296 k-points) on 16 vCPUs.", "r²SCAN+rVV10 single point (10 atoms, 288 k-points): 26 s on 16 vCPUs (AMD EPYC).", "Together these used 25 vCPU-minutes."]}}